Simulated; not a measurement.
{"formula": "Fr2AgCoF6", "space_group": "Immm", "property": "refractive index and optical absorption", "method": {"name": "r²SCAN+U by independent particles, moved to HSE06's gap, without excitons, local fields, phonons or spin–orbit coupling", "program": "dft", "known_error": "We have no test on magnets, and in our tests on 54 other crystals with direct gaps over 1.2 eV, it missed the refractive index measured below the gap by 3% on average."}, "notes": ["The onsets share the error of HSE06's gap. In our tests on 44 magnetic insulators of 3d metals, HSE06 missed the measured gap, mostly an edge of absorption, by 0.7 eV on average, and was usually too wide.", "The remaining notes are on the crystal's structure and ground state.", "Nearly all the compounds of Fr from which the hull is built are copies of like elements' compounds, so a missing competing phase is likelier than usual.", "In our tests on five chlorides and bromides, the gap in r²SCAN with a U was up to 1.5 eV too narrow. We have tested no fluoride, whose gap may be several eV too narrow.", "r²SCAN+U can choose the wrong magnetic order, or give one to a crystal that really has none.", "With a U, an order of the d orbitals can distort a crystal far more than it really does."], "caution": "Some of these results are doubtful; see the notes after them.", "values": {"refractive_index_at_long_wavelengths": 1.72, "electronic_permittivity": 2.96, "refractive_index_at_589_nm": 1.78, "refractive_index_at_589_nm_by_polarisation": {"along a": 1.76, "along b": 1.76, "along c": 1.82}, "birefringence_at_long_wavelengths": 0.02, "birefringence_at_589_nm": 0.061, "abbe_number": 9.9, "onset_of_direct_absorption_at_1_per_μm_eV": 2.89, "onset_above_band_gap_eV": 0.03, "onset_of_direct_absorption_at_10_per_μm_eV": 2.95, "direct_absorption_at_589_nm_per_μm": 0, "efficiency_of_an_ideal_solar_cell_0.5_μm_thick_by_direct_absorption_percent": 5.3}, "structure": {"cell": {"a": 6.341, "b": 6.371, "c": 8.741}, "sites": [["Fr", "4i", 0, 0, 0.2516], ["Ag", "2b", 0, 0.5, 0.5], ["Co", "2d", 0.5, 0, 0.5], ["F", "4j", 0.5, 0, 0.2731], ["F", "8n", 0.2113, 0.2832, 0]], "relaxed_in": "r²SCAN+U (U = 2.3 eV on Co)", "starting_structure": "a guess, made by putting other elements into another crystal's structure, with its cell estimated from like compounds, by learned potentials and a fit to DFT's volumes"}, "ground_state": {"method": "r²SCAN+U", "program": "dft", "energy_above_hull_meV_per_atom": 0, "magnetic_order": "antiferromagnetic"}, "notes_on_the_results": {"notes": ["Every transition is moved up by 1.52 eV, which makes the least direct gap 2.89 eV, as in HSE06. The band gap in HSE06 is 2.86 eV, and without phonons nothing is absorbed between the two.", "The transition across r²SCAN+U's least direct gap is weak: its Kane energy 2|p|²/m is 0.03 eV, as a mean over polarisations (0.10 along a, 0.00 along b and 0.00 along c). No transition at that point up to 3.0 eV higher has a mean Kane energy of 1 eV. But absorption is strong just above that gap, so the transition across the least direct gap doesn't describe the edge.", "Up to 10 eV, the mean ε₂, smoothed by 0.1 eV, has 7 peaks, of which the lowest in energy and the most prominent are 1.4 at 3.0 eV, 1.3 at 4.1 eV, 1.6 at 5.2 eV and 2.0 at 7.7 eV.", "Sunlight (AM1.5G) offers 2.7 mA/cm² above the band gap of 2.86 eV, of which a film 500 nm thick on a mirror, with no reflection at its front, absorbs 2.3. With only the radiative loss of a perfect absorber with that gap, a film's efficiency would be 5.3%. That is as uncertain as the absorption near the edge.", "The shift exceeds the gap that it corrects, so the strength of the absorption near the edge is uncertain. Where that absorption is strong, the index is uncertain too, even at long wavelengths. In a magnet one shift for all transitions is crude, and those within an ion's own shell, which colour many such crystals, are missing.", "The remaining notes are on the crystal's structure and ground state.", "The crystal's structure is within 0.1 Å of space group I4/mmm.", "The crystal's relaxation began in space group Fm-3m with 10 atoms in the primitive cell, and didn't keep that symmetry."]}, "run_times": {"this_property": ["HSE06 single point with band energies (20 atoms, 18 k-points, bands at 3 k-points, spin-polarised): 14 s on 32 vCPUs (AMD EPYC).", "r²SCAN+U single point with independent-particle optics, 2 runs (20 atoms, 108 k-points, spin-polarised): 19 s (1 k-point for the optics, 38 empty bands) and 19 min (81 empty bands, k·p interpolation between the k-points) on 16 vCPUs (AMD EPYC).", "Together these used 5.1 vCPU-hours."]}}